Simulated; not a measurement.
{"formula": "Ti2NiPt2CuZn2", "space_group": "P-4m2", "property": "Bader charges", "method": {"name": "r²SCAN, with Bader's analysis of the density", "program": "our DFT code", "known_error": "In our tests on over 100 crystals, our DFT code's and VASP's mean charges of an element differed by 0.01 e in the median, and by about 0.3 e at most, in perchlorates, where our DFT code's match a calculation with all the electrons."}, "notes": ["A Bader charge is not an oxidation state: in a salt it's usually smaller, and in an alloy it also counts how the atoms share the space.", "Our own script averages the atoms' charges, and gives any maximum of the density on a bond between two like atoms of a non-metal or metalloid to those atoms.", "Electrons between the atoms, as in an electride, count as an atom's unless the density has a maximum there.", "The values leave out spin–orbit coupling."], "caution": "The crystal's structure or ground state is in some doubt; see the notes after the results.", "structure": {"cell": {"a": 4.269, "c": 6.112}, "sites": [["Ti", "2g", 0, 0.5, 0.2454], ["Ni", "1a", 0, 0, 0], ["Pt", "1b", 0.5, 0.5, 0], ["Pt", "1d", 0, 0, 0.5], ["Cu", "1c", 0.5, 0.5, 0.5], ["Zn", "2g", 0, 0.5, 0.7495]], "relaxed_in": "r²SCAN", "starting_structure": "a calculated one from the Open Quantum Materials Database"}, "values": {"mean_charges_e": {"Ti": 1.54, "Ni": -0.33, "Pt": -1.55, "Cu": -0.25, "Zn": 0.3}, "mean_basin_volumes_Å3": {"Ti": 9.3, "Ni": 13.4, "Pt": 21.4, "Cu": 13.3, "Zn": 11.6}}, "ground_state": {"method": "r²SCAN", "program": "our DFT code", "energy_above_hull_meV_per_atom": 40, "magnetic_order": "antiferromagnetic"}, "notes_on_the_results": {"notes": ["The remaining notes are on the crystal's structure and ground state.", "Only some starts reach its moments, and DFT often gives such a metal moments that the real one lacks, so this one's may not be real."]}, "run_times": {"this_property": ["Our DFT code, r²SCAN single point with Bader charges (16 atoms, 384 k-points, spin-polarised): 82 s on 16 vCPUs (AMD EPYC)."]}}